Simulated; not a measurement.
{"formula": "BaNiO2", "space_group": "Cmcm", "property": "effective masses", "method": {"name": "r²SCAN+U without spin–orbit coupling or phonons, as the bare bands' conductivity masses, averaged over each edge's carriers at 300 K", "program": "The DFT code and BoltzTraP2 26.3.1", "known_error": "We have no test on the edges of a gap that may lie between d levels, whose masses depend strongly on the functional and the U."}, "notes": ["A carrier's mass is the harmonic mean over directions.", "The distance to the next band is the least at one k-point, among the states within 0.1 eV of the edge.", "Coordinates of k are in the reciprocal axes of the conventional cell.", "The remaining notes are on the crystal's structure and ground state.", "In a compound of low-spin Fe, Co or Ni without moments, the gap in r²SCAN+U can be too wide as well as too narrow."], "caution": "Some of these results are doubtful; see the notes after them.", "structure": {"cell": {"a": 5.73, "b": 9.231, "c": 4.749}, "sites": [["Ba", "4c", 0, 0.3456, 0.25], ["Ni", "4a", 0, 0, 0], ["O", "8g", 0.2196, 0.0804, 0.25]], "relaxed_in": "r²SCAN+U (U = 2.4 eV on Ni)", "starting_structure": "a calculated one from the Materials Project"}, "values": {"electron_mass_mₑ": 1.7, "electron_masses_by_direction_mₑ": {"along c": 1.1, "along a": 1.8, "along b": 3.0}, "electron_density_of_states_mass_mₑ": 1.8, "effective_density_of_conduction_states_at_300_K_per_cm3": 5.9e+19, "conduction_bottom_at": "Γ", "distance_to_the_next_conduction_band_eV": 0.04, "hole_mass_mₑ": 1.7, "hole_masses_by_direction_mₑ": {"along c": 0.67, "along a": 5.6, "along b": 15}, "hole_density_of_states_mass_mₑ": 3.2, "effective_density_of_valence_states_at_300_K_per_cm3": 1.4e+20, "valence_top_at": "Γ", "distance_to_the_next_valence_band_eV": 0.3}, "ground_state": {"method": "r²SCAN+U", "program": "dft", "energy_above_hull_meV_per_atom": 22, "magnetic_order": "none"}, "notes_on_the_results": {"notes": ["HSE06 puts the conduction bottom near k = (0, 0, 0.2), so the electrons' masses may differ from these."]}, "run_times": {"this_property": ["r²SCAN+U single point with band energies (8 atoms, 300 k-points, bands at 84 k-points): 27 s on 4 vCPUs (AMD EPYC).", "r²SCAN+U single point with band energies, 4 runs (8 atoms, 300 k-points): from 8 s (bands at 251 k-points) to 17 s (bands at 320 k-points) on 16 vCPUs (Intel Xeon), summing to 46 s.", "BoltzTraP2, band interpolation and Boltzmann transport (8 atoms, 4 bands, 587 irreducible k-points): 7 s on 4 vCPUs (AMD EPYC).", "Together these used 15 vCPU-minutes."]}}